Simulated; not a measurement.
{"formula": "Tm2NiSn6", "space_group": "Cmmm", "property": "surface energy and work function", "of": {"face": "(1 1 0)", "terminations": ["Sn, with Ni at 0.29 Å beneath it as cut", "Sn, with Tm at 0.50 Å beneath it as cut"]}, "method": {"name": "r²SCAN on a slab", "program": "our DFT code", "known_error": "In our r²SCAN tests, work functions were 0.2 eV too low on average and up to 0.7 (37 faces of 16 crystals), and five elements' mean surface energies within 21% of measurement; compounds' are untested."}, "notes": ["The slab has no spin, so any moment that Ni would take up at the face is left out.", "The surface stress is rough: in our test on one face of a metal, it went from 0.8 to 1.9 N/m with the mesh and the thickness.", "The cut breaks 12.0 Tm–Sn (3.14 to 3.24 Å), 10.0 Sn–Sn (2.94 to 3.07 Å) and 4.0 Ni–Sn (2.67 Å) bonds per nm², for the two new faces together.", "The slab's two sides differ, so its energy and stress are their means, and any pair of numbers is in the order of the terminations.", "The slab is bare and stoichiometric. A learned potential (PET-OMat) chose its cut and starting positions, from which r²SCAN relaxed it, with its middle held. A reconstruction may have been missed, and no other thickness was tried.", "The values leave out spin–orbit coupling.", "The remaining notes are on the crystal's structure and ground state.", "Tm is calculated as trivalent, with its 4f electrons held in the core, so their moment and levels are left out. Its PAW file is pslibrary's, regenerated with an added f projector that was set by agreement with VASP.", "The ground state's values with spin–orbit coupling are our DFT code's without it, plus the changes that VASP finds in r²SCAN, since our DFT code can't add it with our PAW files that hold 4f electrons in the core."], "values": {"mean_surface_energy_J_per_m2": 0.88, "work_function_eV": [4.45, 4.13], "mean_tensile_surface_stress_averaged_over_directions_N_per_m": 1.4, "outer_atoms_move_out_from_slab_middle_A": [{"Sn": 0.0}, {"Sn": 0.08}]}, "structure": {"cell": {"a": 4.307, "b": 22.588, "c": 4.363}, "sites": [["Tm", "4i", 0, 0.1765, 0], ["Ni", "2c", 0.5, 0, 0.5], ["Sn", "4i", 0, 0.4309, 0], ["Sn", "4j", 0, 0.0699, 0.5], ["Sn", "4j", 0, 0.2942, 0.5]], "relaxed_in": "r²SCAN", "starting_structure": "a calculated one from the Materials Project", "slab": {"atoms": 27, "thickness_A": 12.7, "surface_cell": {"a": 4.36, "b": 11.5, "gamma": 90.0}}}, "ground_state": {"method": "r²SCAN", "program": "our DFT code", "energy_above_hull_meV_per_atom": 0, "magnetic_order_without_4f_moments": "none"}, "notes_on_the_results": {"notes": ["Another cut of this face gives 0.94 J/m²."]}, "run_times": {"this_property": ["The learned potential PET-OMat, first guess at the structure, which DFT may not use (9 atoms): 15 s on 4 vCPUs (Intel Xeon).", "The learned potential PET-OMat, screening and relaxations of candidate slabs, 4 runs (at most 112 atoms): from 26 s (1 face) to 3.5 min (14 faces) on 16 vCPUs, summing to 5.4 min.", "Our DFT code, r²SCAN relaxation in a fixed cell, 5 runs (cell with vacuum): from 22 s (9 atoms, 81 k-points, 4 steps) to 2.7 min (27 atoms, 36 k-points, 6 steps) on 16 vCPUs (Intel Xeon), summing to 6.8 min.", "Our DFT code, r²SCAN single point (9 atoms, 169 k-points, cell with vacuum): 77 s on 4 vCPUs (Intel Xeon).", "Our DFT code, r²SCAN single point, 7 runs: from 34 s (9 atoms, 1,014 k-points) to 2.3 min (27 atoms, 65 k-points, cell with vacuum) on 16 vCPUs (Intel Xeon), summing to 9.0 min.", "Together these used 5.8 vCPU-hours.", "These runs were for 5 cuts of its faces together."]}}